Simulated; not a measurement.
{"formula": "MnFeCl4", "space_group": "C2/m", "property": "effective masses", "method": {"name": "r²SCAN+U+rVV10 without spin–orbit coupling or phonons, as the bare bands' conductivity masses, averaged over each edge's carriers at 300 K", "program": "The DFT code and BoltzTraP2 26.3.1"}, "notes": ["The layers lie in the ab plane.", "A carrier's mass is the harmonic mean over directions.", "The distance to the next band is the least at one k-point, among the states within 0.1 eV of the edge.", "A density-of-states mass is that of one band with both spins which would hold as many carriers.", "The moments are held in their order, which a real crystal may have lost at 300 K. Another order, even of nearly the same energy, can halve or double a heavy mass.", "Values are capped at 50 mₑ. A heavier mass is only rough, and the interpolation's noise can make it far too light.", "These masses can depend strongly on the U, and with the same U two codes differed by a quarter in one of our tests. Real carriers in such a crystal may hop as small polarons, which are left out.", "Coordinates of k are in the reciprocal axes of the conventional cell.", "The remaining notes are on the crystal's structure and ground state.", "In our tests on five chlorides and bromides, the gap in r²SCAN with a U was up to 1.5 eV too narrow.", "r²SCAN+U+rVV10 can choose the wrong magnetic order, or give one to a crystal that really has none.", "With a U, an order of the d orbitals can distort a crystal far more than it really does."], "caution": "Some of these results are doubtful; see the notes after them.", "structure": {"cell": {"a": 6.341, "b": 3.613, "c": 11.812, "beta": 100.31}, "sites": [["Mn", "2a", 0, 0, 0], ["Fe", "2d", 0, 0.5, 0.5], ["Cl", "4i", 0.1265, 0, 0.3831], ["Cl", "4i", 0.2921, 0, 0.8782]], "relaxed_in": "r²SCAN+U+rVV10 (U = 1.7 eV on Mn and 2.5 eV on Fe)", "starting_structure": "a calculated one, made by putting other elements into a structure from the Materials Project or the Crystallography Open Database and relaxing it with the learned potential PET-OMat"}, "values": {"electron_mass_mₑ": 2.4, "electron_masses_by_direction_mₑ": {"along b": 0.9, "along a": 7.4, "normal to the ab plane": "over 50"}, "electron_mass_within_layers_mₑ": 1.6, "electron_density_of_states_mass_mₑ": 2.7, "effective_density_of_conduction_states_at_300_K_per_cm3": 1.1e+20, "conduction_bottom_at": "zone-boundary point k = (1, 0, −0.5)", "distance_to_the_next_conduction_band_of_its_spin_eV": 0.85, "distance_to_the_conduction_bottom_of_the_other_spin_eV": 1.03, "hole_mass_mₑ": 6.1, "hole_masses_by_direction_mₑ": {"at 2° from a": 2.7, "along b": 9.9, "at 2° from the normal to the ab plane": "over 50"}, "hole_mass_within_layers_mₑ": 4.3, "hole_density_of_states_mass_mₑ": 5.7, "effective_density_of_valence_states_at_300_K_per_cm3": 3.4e+20, "valence_top_at": "near k = (0, 0.5, 0)", "distance_to_the_next_valence_band_of_its_spin_eV": 0.15, "distance_to_the_valence_top_of_the_other_spin_eV": 0.55}, "ground_state": {"method": "r²SCAN+U+rVV10", "program": "dft", "energy_above_hull_meV_per_atom": 3, "magnetic_order": "ferrimagnetic", "kind_of_order_is_decided_in_this_method": false}, "notes_on_the_results": {"notes": ["Electrons, whose edge lies at the zone-boundary point k = (1, 0, −0.5): 0.90 mₑ along b, 7.39 along a and 17000 normal to the ab plane, with a harmonic mean of 2.42. Within the layers the mass runs from 0.90 mₑ along b to 7.39 along a, with a harmonic mean of 1.61. Their density-of-states mass, that of one band with both spins which would hold as many carriers as all their valleys do, is 2.69 mₑ. At the edge's own wavevector, the next band of its spin lies 0.97 eV higher. Among the states within 0.1 eV of the edge, that vertical distance falls to about 0.85 eV. The other spin's edge lies about 1.03 eV higher.", "Holes, whose edge lies at a point near k = (0, 0.5, 0): 2.71 mₑ at 2° from a, 9.92 along b and 53 at 2° from the normal to the ab plane, with a harmonic mean of 6.14. Within the layers the mass runs from 2.71 mₑ along a to 9.92 along b, with a harmonic mean of 4.26. Their density-of-states mass, that of one band with both spins which would hold as many carriers as all their valleys do, is 5.71 mₑ. At the edge's own wavevector, the next band of its spin lies 0.44 eV lower. Among the states within 0.1 eV of the edge, that vertical distance falls to about 0.15 eV. The other spin's edge lies about 0.55 eV lower.", "HSE06 puts the conduction bottom at zone-boundary point k = (0.5, 0.5, 0), so the electrons' masses may differ from these.", "HSE06 puts the valence top near k = (0.83, 0.3, −0.5), so the holes' masses may differ from these.", "The remaining notes are on the crystal's structure and ground state.", "The crystal's structure is within 0.1 Å of space group R-3m.", "The crystal's relaxation began in space group R-3m with 6 atoms in the primitive cell, and didn't keep that symmetry.", "The magnetic order is undecided, since the lowest states are too close to rank with confidence."], "on_the_method": {"known_error": "We have no test on magnets or on bands as narrow as its holes', whose masses depend strongly on the functional and the U, and whose real carriers often hop as small polarons."}}, "run_times": {"this_property": ["r²SCAN+U+rVV10 single point with band energies, 6 runs (6 atoms, 288 k-points, spin-polarised): from 5 s (bands at 1 k-point) to 21 s (bands at 320 k-points) on 16 vCPUs, summing to 86 s.", "BoltzTraP2, band interpolation and Boltzmann transport (6 atoms, 4 bands, 630 irreducible k-points): 8 s on 4 vCPUs (Intel Xeon).", "Together these used 23 vCPU-minutes."]}}